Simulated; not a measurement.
{"formula": "NaCoZr2F11", "space_group": "C2/m", "property": "refractive index and optical absorption", "method": {"name": "r²SCAN+U by independent particles, moved to HSE06's gap, without excitons, local fields, phonons or spin–orbit coupling", "program": "dft", "known_error": "We have no test on magnets, and in our tests on 54 other crystals with direct gaps over 1.2 eV, it missed the refractive index measured below the gap by 3% on average."}, "notes": ["In a magnet one shift for all transitions is crude, and those within an ion's own shell, which colour many such crystals, are missing.", "The onsets share the error of HSE06's gap. In our tests on 44 magnetic insulators of 3d metals, HSE06 missed the measured gap, mostly an edge of absorption, by 0.7 eV on average, and was usually too wide.", "The remaining notes are on the crystal's structure and ground state.", "In our tests on five chlorides and bromides, the gap in r²SCAN with a U was up to 1.5 eV too narrow. We have tested no fluoride, whose gap may be several eV too narrow.", "r²SCAN+U can choose the wrong magnetic order, or give one to a crystal that really has none."], "caution": "The crystal's structure or ground state is in some doubt; see the notes after the results.", "structure": {"cell": {"a": 9.134, "b": 6.704, "c": 7.792, "beta": 116.32}, "sites": [["Na", "2a", 0, 0, 0], ["Co", "2c", 0, 0, 0.5], ["Zr", "4i", 0.4943, 0, 0.7646], ["F", "2d", 0, 0.5, 0.5], ["F", "4g", 0, 0.328, 0], ["F", "4i", 0.2467, 0, 0.6502], ["F", "4i", 0.2672, 0, 0.1078], ["F", "8j", 0.0167, 0.2039, 0.3109]], "relaxed_in": "r²SCAN+U (U = 2.3 eV on Co)", "starting_structure": "a measured one from the Crystallography Open Database"}, "values": {"refractive_index_at_long_wavelengths": 1.49, "electronic_permittivity": 2.22, "refractive_index_at_589_nm": 1.5, "refractive_index_at_589_nm_by_polarisation": {"along c": 1.48, "along b": 1.5, "perpendicular to the bc plane": 1.52}, "birefringence_at_long_wavelengths": 0.031, "birefringence_at_589_nm": 0.033, "abbe_number": 68, "onset_of_direct_absorption_at_1_per_μm_eV": 5.84, "onset_above_band_gap_eV": 0.68, "onset_of_direct_absorption_at_10_per_μm_eV": 8.6, "direct_absorption_at_589_nm_per_μm": 0, "efficiency_of_an_ideal_solar_cell_0.5_μm_thick_by_direct_absorption_percent": 0.0}, "ground_state": {"method": "r²SCAN+U", "program": "dft", "energy_above_hull_meV_per_atom": 6, "magnetic_order": "antiferromagnetic", "kind_of_order_is_decided_in_this_method": false}, "notes_on_the_results": {"notes": ["Every transition is moved up by 1.12 eV, which makes the least direct gap 5.18 eV, as in HSE06. The band gap in HSE06 is 5.16 eV, and without phonons nothing is absorbed between the two.", "The transition across r²SCAN+U's least direct gap is forbidden or nearly so: its Kane energy 2|p|²/m is under 0.01 eV. No transition at that point up to 3.0 eV higher has a mean Kane energy of 1 eV.", "Direct absorption that is under 1 per μm, but can still matter in a thick piece, begins at the least direct gap of 5.18 eV.", "Some polarisation reaches 1 per μm at 5.82 eV, and at 6.30 eV all of them do, a spread of 0.48 eV. The first polarisation lies nearly perpendicular to the bc plane and the last nearly perpendicular to the bc plane, 7° apart. In between, the strongest absorption falls back to 0.13 per μm, at 6.14 eV.", "Up to 12 eV, the mean ε₂, smoothed, has peaks of 2.8 at 9.3 eV and 2.2 at 11.3 eV.", "The remaining notes are on the crystal's structure and ground state.", "The magnetic order is undecided, since the lowest states are too close to rank with confidence.", "The gap depends on the order: in r²SCAN+U and on the same k-points, another state, with a net moment of 3.0 μB per formula unit, has a gap that is 0.06 eV narrower."]}, "run_times": {"this_property": ["HSE06 single point with band energies (30 atoms, 12 k-points, bands at 6 k-points, spin-polarised): 1.8 min on 16 vCPUs (AMD EPYC).", "r²SCAN+U single point with independent-particle optics, 2 runs (30 atoms, 96 k-points, spin-polarised): 2.2 min (1 k-point for the optics, 82 empty bands) and 81 min (121 empty bands) on 16 vCPUs (AMD EPYC).", "Together these used 23 vCPU-hours."]}}